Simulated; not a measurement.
{"formula": "Ti2GeC", "space_group": "P6_3/mmc", "property": "cell", "units": {"volume": "Å³ per atom", "a": "Å", "c": "Å"}, "notes": ["A calculated cell leaves out zero-point and thermal expansion, unless its method names them.", "The starting structure is a calculated one from the Materials Project, with 8 atoms in the primitive cell.", "A method without structure_from relaxed the crystal itself. Its time sums all of its runs on this crystal, with any search of magnetic orders. A method with structure_from starts from that ground state, whose runs its time leaves out, and so does one with relaxed_again_from, which then relaxes the crystal by its own method. Runs on elements and free atoms, which many crystals share, are mostly left out too. Machines differ, so like runs' times can differ severalfold. K-points are counted before symmetry."], "calculated": {"the local density approximation": [{"method": "LDA", "program": "our DFT code", "values": {"volume": 12.68, "a": 3.029, "c": 12.766}, "vCPU_hours": 0.086, "longest_run": "Our DFT code, LDA single point with band energies (8 atoms, 507 k-points, bands at 216 k-points): 20 s on 4 vCPUs (AMD EPYC)"}], "GGAs": [{"method": "AM05", "program": "VASP 6.6.1", "values": {"volume": 12.95, "a": 3.048, "c": 12.881}}, {"method": "BLYP", "program": "our DFT code", "values": {"volume": 14.0, "a": 3.143, "c": 13.095}, "vCPU_hours": 0.098, "longest_run": "Our DFT code, BLYP single point with band energies (8 atoms, 441 k-points, bands at 164 k-points): 20 s on 4 vCPUs (AMD EPYC)"}, {"method": "PBE", "program": "our DFT code", "values": {"volume": 13.44, "a": 3.088, "c": 13.022}, "vCPU_hours": 0.096, "longest_run": "Our DFT code, PBE single point with band energies (8 atoms, 507 k-points, bands at 164 k-points): 21 s on 4 vCPUs (AMD EPYC)"}, {"method": "PBEsol", "program": "our DFT code", "values": {"volume": 13.0, "a": 3.052, "c": 12.892}, "vCPU_hours": 0.082, "longest_run": "Our DFT code, PBEsol single point with band energies (8 atoms, 507 k-points, bands at 164 k-points): 19 s on 4 vCPUs (AMD EPYC)"}, {"method": "revPBE", "program": "our DFT code", "values": {"volume": 13.65, "a": 3.103, "c": 13.093}, "vCPU_hours": 0.081, "longest_run": "Our DFT code, revPBE relaxation (8 atoms, 1,024 k-points, 5 steps): 20 s on 4 vCPUs (AMD EPYC)"}, {"method": "RPBE", "program": "our DFT code", "values": {"volume": 13.73, "a": 3.109, "c": 13.12}, "vCPU_hours": 0.08, "longest_run": "Our DFT code, RPBE relaxation (8 atoms, 1,024 k-points, 5 steps): 20 s on 4 vCPUs (AMD EPYC)"}, {"method": "PBEsol, at 300 K with vibrations, on the crystal relaxed again in that", "program": "Our DFT code; the learned potential PET-OMAD; the learned potential PET-MAD; the learned potential PET-OMat", "relaxed_again_from": "r²SCAN", "calculation": "quasi-harmonic phonons", "notes": ["Learned potentials only chose its wavevectors and screened its stability."], "values": {"volume": 13.13}, "details": {"volume": "and 13.00 without them"}, "vCPU_hours": 2.7, "longest_run": "Our DFT code, PBEsol single point (32 atoms, 64 k-points): 72 s on 16 vCPUs (Intel Xeon)"}], "GGAs with dispersion forces": [{"method": "BEEF-vdW", "program": "VASP 6.6.1", "values": {"volume": 13.44, "a": 3.091, "c": 12.999}}, {"method": "optB86b-vdW", "program": "VASP 6.6.1", "values": {"volume": 13.21, "a": 3.075, "c": 12.902}}, {"method": "optB88-vdW", "program": "VASP 6.6.1", "values": {"volume": 13.4, "a": 3.095, "c": 12.927}}, {"method": "PBE+D3", "program": "our DFT code", "values": {"volume": 12.95, "a": 3.048, "c": 12.875}, "vCPU_hours": 0.096, "longest_run": "Our DFT code, PBE+D3 single point with band energies (8 atoms, 507 k-points, bands at 164 k-points): 19 s on 4 vCPUs (AMD EPYC)"}, {"method": "rev-vdW-DF2", "program": "VASP 6.6.1", "values": {"volume": 13.24, "a": 3.078, "c": 12.908}}, {"method": "revPBE+D3", "program": "our DFT code", "values": {"volume": 12.7, "a": 3.026, "c": 12.813}, "vCPU_hours": 0.097, "longest_run": "Our DFT code, revPBE+D3 single point with band energies (8 atoms, 507 k-points, bands at 174 k-points): 18 s on 4 vCPUs (AMD EPYC)"}, {"method": "rVV10", "program": "VASP 6.6.1", "values": {"volume": 13.65, "a": 3.111, "c": 13.024}}, {"method": "vdW-DF-cx", "program": "VASP 6.6.1", "values": {"volume": 13.08, "a": 3.063, "c": 12.873}}, {"method": "vdW-DF2", "program": "VASP 6.6.1", "values": {"volume": 14.3, "a": 3.169, "c": 13.148}}, {"method": "vdW-DF3-opt2", "program": "VASP 6.6.1", "values": {"volume": 13.19, "a": 3.074, "c": 12.894}}], "meta-GGAs": [{"method": "LAK", "program": "VASP 6.6.1", "values": {"volume": 13.56, "a": 3.103, "c": 13.009}}, {"method": "MS2", "program": "VASP 6.6.1", "values": {"volume": 13.14, "a": 3.069, "c": 12.882}}, {"method": "OFR2", "program": "VASP 6.6.1", "values": {"volume": 13.15, "a": 3.076, "c": 12.837}}, {"method": "revTPSS", "program": "VASP 6.6.1", "values": {"volume": 13.11, "a": 3.065, "c": 12.892}}, {"method": "r²SCAN", "program": "our DFT code", "values": {"volume": 13.3, "a": 3.084, "c": 12.912}, "vCPU_hours": 0.064, "longest_run": "Our DFT code, r²SCAN relaxation (8 atoms, 1,024 k-points, 4 steps): 10 s on 4 vCPUs (Intel Xeon 6975P-C)"}, {"method": "r²SCAN", "program": "VASP 6.6.1", "values": {"volume": 13.3, "a": 3.086, "c": 12.895}}, {"method": "r²SCAN+D3", "program": "our DFT code", "values": {"volume": 13.08, "a": 3.066, "c": 12.849}, "vCPU_hours": 0.11, "longest_run": "Our DFT code, r²SCAN+D3 single point with band energies (8 atoms, 507 k-points, bands at 164 k-points): 17 s on 4 vCPUs (AMD EPYC)"}, {"method": "r²SCAN+D4", "program": "our DFT code", "values": {"volume": 13.2, "a": 3.076, "c": 12.883}, "vCPU_hours": 0.14, "longest_run": "Our DFT code, r²SCAN+D4 single point with band energies (8 atoms, 507 k-points, bands at 164 k-points): 21 s on 4 vCPUs (AMD EPYC)"}, {"method": "r²SCAN+rVV10", "program": "our DFT code", "values": {"volume": 13.2, "a": 3.077, "c": 12.884}, "vCPU_hours": 0.13, "longest_run": "Our DFT code, r²SCAN+rVV10 single point (8 atoms, 1,024 k-points): 11 s on 4 vCPUs (AMD EPYC)"}, {"method": "SCAN", "program": "VASP 6.6.1", "values": {"volume": 13.16, "a": 3.073, "c": 12.875}}, {"method": "r²SCAN, at 300 K with vibrations", "program": "Our DFT code; the learned potential PET-OMAD; the learned potential PET-MAD; the learned potential PET-OMat", "structure_from": "r²SCAN", "calculation": "quasi-harmonic phonons", "notes": ["Learned potentials only chose its wavevectors and screened its stability."], "values": {"volume": 13.44}, "details": {"volume": "and 13.30 without them"}, "vCPU_hours": 6.0, "longest_run": "Our DFT code, r²SCAN single point (32 atoms, 64 k-points): 3.0 min on 16 vCPUs (Intel Xeon)"}], "hybrid functionals": [{"method": "B3LYP", "program": "our DFT code", "values": {"volume": 13.56, "a": 3.105, "c": 12.994}, "vCPU_hours": 2.5, "longest_run": "Our DFT code, B3LYP relaxation (8 atoms, 128 k-points, spin-polarised, 5 steps): 3.6 min on 16 vCPUs (AMD EPYC)"}, {"method": "HSE06", "program": "our DFT code", "values": {"volume": 13.1, "a": 3.057, "c": 12.944}, "vCPU_hours": 1.4, "longest_run": "Our DFT code, HSE06 relaxation (8 atoms, 128 k-points, 5 steps): 2.0 min on 16 vCPUs (AMD EPYC)"}, {"method": "HSE06+D3", "program": "our DFT code", "values": {"volume": 12.52, "a": 3.01, "c": 12.765}, "vCPU_hours": 1.2, "longest_run": "Our DFT code, HSE06+D3 relaxation (8 atoms, 128 k-points, 7 steps): 2.4 min on 16 vCPUs (Intel Xeon)"}, {"method": "HSEsol", "program": "our DFT code", "values": {"volume": 12.82, "a": 3.036, "c": 12.851}, "vCPU_hours": 1.4, "longest_run": "Our DFT code, HSEsol single point (8 atoms, 128 k-points, spin-polarised): 95 s on 16 vCPUs (Intel Xeon)"}, {"method": "PBE0", "program": "our DFT code", "values": {"volume": 13.06, "a": 3.051, "c": 12.965}, "vCPU_hours": 2.7, "longest_run": "Our DFT code, PBE0 single point (8 atoms, 128 k-points, spin-polarised): 4.0 min on 16 vCPUs (Intel Xeon)"}, {"method": "r²SCAN0", "program": "our DFT code", "values": {"volume": 13.01, "a": 3.049, "c": 12.924}, "vCPU_hours": 1.2, "longest_run": "Our DFT code, r²SCAN0 single point (8 atoms, 128 k-points, spin-polarised): 92 s on 16 vCPUs (Intel Xeon)"}, {"method": "r²SCANh", "program": "our DFT code", "values": {"volume": 13.17, "a": 3.066, "c": 12.941}, "vCPU_hours": 3.7, "longest_run": "Our DFT code, r²SCANh single point (8 atoms, 128 k-points, spin-polarised): 5.2 min on 16 vCPUs (Intel Xeon)"}]}, "without_a_value": [{"methods": ["AFQMC on the volume, on r²SCAN in our DFT code"], "why": "Our set-up doesn't run it: As it's set up here, AFQMC walks closed shells at one k-point, so it takes only an insulator without moments, and this crystal isn't one."}]}